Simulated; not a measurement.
{"formula": "BaRh2B2", "space_group": "I4/mmm", "property": "barrier to an atom's migration", "of": {"atom": "B", "mechanism": "vacancy", "path": "the easiest that leads in all three directions"}, "method": {"name": "r²SCAN in a supercell, on paths from nudged elastic bands in the learned potential PET-MAD", "program": "The DFT code, with UPET 0.3.1 and ASE 3.30 for the paths", "known_error": ""}, "notes": ["The barrier is the least energy, above the lowest form of one isolated vacancy, at which the hops that were found join into one network in three directions. The energy to make the vacancy, its binding to other defects, and zero-point motion are left out.", "The supercell has 45 atoms and repeats every 10.1 Å, with the crystal's lattice held. The vacancy is neutral, since the crystal is a metal.", "The potential's own figures and the size corrections come from structures that the learned potential PET-MAD relaxed and DFT didn't. The potential was trained on r²SCAN.", "Each energy has its own size correction, for the strain between the defect and its periodic copies, which the potential finds in a cell of 270 atoms.", "The search follows a limited number of forms and hops, and can miss a lower path.", "Fixed settings of the search for hops, unless a run says otherwise: BFGS relaxes the defect's forms to 0.015 eV/Å or for 150 steps, whichever comes first. Each hop is first relaxed halfway along, in up to 5 of the roomiest ways past the atoms in between. Only hops that may bear on a barrier, and a few more, get a band, by one of those ways. Another way gets one only if its middle lies below that band's top, so a lower way can be missed. A band starts with 5 to 9 images between its ends, and has springs of 1 eV/Å² and the improved tangent. FIRE moves it to 0.3 eV/Å or for 25 steps, and then, with its top image climbing and looser limits for the others, to 0.04 eV/Å or for 80 steps. A band that passes a resting place is split there. A top image that hasn't settled is then moved on its own, by BFGS. A hop is given up if its ends relax to other places, if over 0.12 eV/Å is left on its top image, or if an atom jumps over 2.2 Å between images. In a larger cell BFGS relaxes each form and saddle to 0.01 eV/Å or for 110 steps, with a saddle kept from moving along its unstable mode, or along its band if none is found. It counts as lost there if its fastest atom's distance to one of its 4 nearest neighbours changes by over 0.3 Å. Any band still running 120 minutes into the search is stopped, and so is any relaxation at 180 minutes.", "Fixed settings of the denser bands in PET-MAD: up to 12 hops that still have no saddle, and may decide the easiest path or the barrier that was asked for, get such bands from two starts, and keep the lower. Those have 7 to 35 images between their ends, whatever number the run has set, and springs of 5 eV/Å². FIRE moves them whole for up to 250 steps, and only then do their top images climb, by BFGS. They are given up 220 minutes into the search, and in this potential the search's other two limits on time are 180 minutes longer than usual.", "Fixed settings of DFT's correction of a hop: it takes up to 10 quasi-Newton steps, which start from the potential's force constants and move no atom over 0.2 Å. They end once the next is predicted to change the energy by under 0.02 eV, or 0.06 after the last that is allowed, and that change is added. A saddle whose first forces reach 0.15 eV/Å (rms) is also tested by a step off it, if any step is left."], "caution": "Some of these results are doubtful; see the notes after them.", "structure": {"cell": {"a": 3.909, "c": 11.441}, "sites": [["Ba", "2a", 0, 0, 0], ["Rh", "4d", 0, 0.5, 0.25], ["B", "4e", 0, 0, 0.3172]], "relaxed_in": "r²SCAN", "starting_structure": "a measured one from the Crystallography Open Database"}, "values": {"barrier_in_all_three_directions_eV": 4.49, "hops_calculated_in_DFT": [{"between": "two B sites", "length_Å": 5.73, "direction": "in the ac plane", "saddle_above_the_lowest_form_eV": 4.49}], "neighbours_of_the_moving_atom": {"at_the_limiting_saddle": "1 Rh at 1.87 Å and 1 B at 1.92 Å", "nearest_other_atom_there": "Ba at 2.71 Å", "nearest_Rh_there_had_they_not_moved": "1.36 Å", "nearest_Rh_when_it_is_on_its_lattice_site": "4 at 2.10 Å"}, "size_correction_in_the_barrier_eV": -0.02, "by_the_learned_potential_alone": {"barrier_in_all_three_directions_eV": 4.38, "energies_along_the_limiting_hop_without_size_correction_eV": [0.0, 0.77, 3.38, 4.25, 4.01, 3.63, 3.92, 4.41, 3.34, 0.92, 0.02], "limiting_hop_bows_by_Å": 1.5}}, "ground_state": {"method": "r²SCAN", "program": "dft", "energy_above_hull_meV_per_atom": 0, "magnetic_order": "none"}, "notes_on_the_results": {"notes": ["For the vacancy, DFT's energy is that of a structure which the potential relaxed and DFT didn't, since DFT's forces on it were already small. The path also needs 1 other kind of hop, with a lower saddle, which this calculation left to the potential. The search tries no hop longer than 6.3 Å, and the 4.49 eV hop is nearly that long, so it may have missed a lower path.", "In the potential, and before any correction for the cell's size, the limiting hop has a resting place on the way, 0.77 eV below the saddle.", "On the potential's vacancy and saddle, r²SCAN found forces of 0.11 eV/Å (rms). Relaxing the saddle in r²SCAN moved atoms by up to 0.09 Å. That took 1 step for the saddle.", "Of 4 candidate hops, the potential has a finished band for 3. The search dropped 1 of the 4 beforehand, for lying over about 5 eV halfway or for sliding to another resting place. With no correction for the cell's size, it has the limiting hop's top at 4.41 eV. The lowest hops that this calculation left to the potential are one of 3.16 Å, with its top at 3.44 eV; one of 3.91 Å along a, at 3.67 eV.", "The easiest path, which crosses the crystal in the ab plane, takes 3.39 eV, by a calculation that rests partly on structures which only the potential relaxed.", "The potential's own barrier is rough, as any over 3 eV is, since a potential learns few cells that are so squeezed.", "In the supercell the potential has 3.44 eV for the saddle that limits its own easiest path, and on the same structures, with no atom moved, a second potential, PET-OMat, has 3.40 eV.", "The remaining notes are on the crystal's structure and ground state.", "Learned potentials relaxed some other structures of this formula and put them higher, and DFT didn't calculate them, so one may still be lower."]}, "run_times": {"this_property": ["The learned potential PET-MAD, relaxations and nudged elastic bands for a vacancy's hops, then single points of the smaller cell in PET-OMat (44 atoms, at least 3 paths, minima and saddles relaxed again with 269 atoms): 14 min on 16 vCPUs (AMD EPYC).", "The learned potential PET-MAD, finite-difference Hessian to precondition DFT's steps, 2 runs (44 atoms): 26 to 28 s each on 4 vCPUs (AMD EPYC).", "r²SCAN single point, 3 runs (44 atoms, 4×4×4 k-mesh): 27 to 45 s each on 16 vCPUs (AMD EPYC), summing to 1.9 min.", "Together these used 4.3 vCPU-hours."]}}